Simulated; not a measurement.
{"formula": "ZnVSF5", "space_group": "P-1", "property": "surface energy and work function", "of": {"face": "(1 0 0)", "termination": "half a plane of F, with half a plane of F at 0.95 Å, half a plane of V at 1.46 Å, half a plane of F at 1.97 Å, F at 2.54 Å, half a plane of F at 2.92 Å and S at 3.42 Å beneath it as cut"}, "method": {"name": "r²SCAN on a slab", "program": "dft", "known_error": "In our r²SCAN tests on four faces of Fe and Ni, work functions were 0.25 to 1.0 eV too low, and Fe's mean surface energy matched measurement; other magnets' are untested."}, "notes": ["The slab was started in the crystal's magnetic order, and no other was tried at the face.", "The surface stress is rough: in our test on one face of a metal, it went from 0.8 to 1.9 N/m with the mesh and the thickness.", "The moments are sizes, for each element's outermost atoms, however deep those lie. Each is within a sphere whose radius is about 0.4 of its atom's shortest bond, so a change in that bond at the face changes the value by that alone.", "The cut isn't flat, but goes round some atoms.", "The cut breaks 3.6 Zn–F (2.00 to 2.01 Å) and 1.8 V–F (1.93 Å) bonds per nm², for the two new faces together.", "The slab's atoms weren't shaken in DFT, so any distortion that orders the orbitals at the face may have been missed. In our tests with a U on six faces whose ions have a choice of orbitals, shaking lowered two surface energies, by 12 and 23%.", "The slab is bare and stoichiometric. A learned potential (PET-OMat) chose its cut and starting positions, from which r²SCAN relaxed it, with its middle held. A reconstruction may have been missed, and no other thickness was tried.", "The remaining notes are on the crystal's structure and ground state.", "Without a U, r²SCAN can turn an insulating oxide or halide with moments into a metal.", "r²SCAN can give a metal moments that are too large, or that the real one lacks, and can choose the wrong order."], "caution": "Some of these results are doubtful; see the notes after them.", "structure": {"cell": {"a": 6.185, "b": 6.205, "c": 8.922, "alpha": 91.56, "beta": 103.08, "gamma": 108.74}, "sites": [["Zn", "2i", 0.1005, 0.5239, 0.2282], ["V", "1a", 0, 0, 0], ["V", "1e", 0.5, 0.5, 0], ["S", "2i", 0.1544, 0.6029, 0.4878], ["F", "2i", -0.0356, 0.8126, 0.8228], ["F", "2i", 0.243, 0.5607, 0.8774], ["F", "2i", 0.1292, 0.8132, 0.1248], ["F", "2i", 0.3099, 0.182, -0.015], ["F", "2i", 0.4099, 0.5599, 0.179]], "relaxed_in": "r²SCAN", "starting_structure": "a calculated one from the Alexandria database", "slab": {"atoms": 64, "thickness_A": 11.3, "surface_cell": {"a": 10.73, "b": 11.01, "gamma": 69.6}}}, "values": {"surface_energy_J_per_m2": 0.32, "work_function_eV": null, "tensile_surface_stress_averaged_over_directions_N_per_m": 0.2, "outer_atoms_move_out_from_slab_middle_A": {"F": -0.15}, "moment_within_spheres_of_topmost_atoms_μB": {"V": 0.74}, "their_moment_within_spheres_in_the_crystal_μB": {"V": 1.18}}, "ground_state": {"method": "r²SCAN", "program": "dft", "energy_above_hull_meV_per_atom": 110, "magnetic_order": "antiferromagnetic", "kind_of_order_is_decided_in_this_method": false}, "notes_on_the_results": {"notes": ["The crystal has next to no gap, but the slab has one of 0.23 eV, and its Fermi level is taken at the middle of that. So its levels are unreliable, and aren't given as values.", "Relaxing moves F atoms by up to 1.4 Å, so the values are of a face that has rearranged, and may no longer end as it was cut.", "The atoms of so soft a crystal can stay where the learned potential left them, with forces under the limit, so the outer atoms' moves are unsure.", "In r²SCAN+U (U = 1 eV on V) the crystal has a gap of 0.47 eV. Here it's relaxed and cut without the U, which our slabs keep only for closed shells, or for magnets with a clear gap. The slab's d or f electrons may still have settled in other orbitals than the crystal's, which isn't checked directly.", "Another cut of this face gives 0.26 J/m², as the mean of its two sides.", "Another cut of this face gives 0.3 J/m², as the mean of its two sides.", "The remaining notes are on the crystal's structure and ground state.", "The crystal's relaxation moved far from the starting structure.", "The magnetic order is undecided, since the lowest states are too close to rank with confidence."]}, "run_times": {"this_property": ["The learned potential PET-OMat, first guess at the structure, which DFT may not use (32 atoms): 11 s on 4 vCPUs (AMD EPYC).", "The learned potential PET-OMat, screening and relaxations of candidate slabs, 4 runs: from 3.5 min (at most 96 atoms, 1 face) to 13 min (at most 96 atoms, 13 faces) on 16 vCPUs (AMD EPYC), summing to 29 min.", "r²SCAN relaxation in a fixed cell, 9 runs (64 atoms, spin-polarised, cell with vacuum): from 7.2 min (16 k-points, 8 steps) to 13 min (16 k-points, 13 steps) on 16 vCPUs (AMD EPYC), summing to 93 min.", "r²SCAN single point, 12 runs (spin-polarised): from 4.6 min (32 atoms, 360 k-points) to 11 min (64 atoms, 48 k-points, cell with vacuum) on 16 vCPUs (AMD EPYC), summing to 94 min.", "r²SCAN single point with band energies, 4 runs (64 atoms, 30 k-points, bands at 14 k-points, spin-polarised, cell with vacuum): 8.8 to 11 min each on 16 vCPUs (AMD EPYC), summing to 39 min.", "Together these used 68 vCPU-hours.", "These runs were for 9 cuts of its faces together."]}}